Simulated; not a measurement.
{"formula": "Sc6PtCu2", "space_group": "Immm", "property": "orbital make-up of the electronic states", "method": {"name": "r²SCAN, with Löwdin's projections of the states", "program": "our DFT code", "known_error": "In our tests on 61 crystals, our DFT code and VASP agreed within 0.05 eV on a centre and 1 point on a share nine times in ten, but another choice of orbitals often changes a share by 10 to 60% of itself, and typically moves a centre by 0.1 eV, or by 0.3 for an early metal's d and 0.7 for a metal's p."}, "notes": ["Our DFT code projects the states on free atoms' orbitals, made orthogonal by Löwdin's method, and our own script averages over energy, so counts and shares are approximate.", "A shell's centre is the mean energy of the middle 80% of its filled states, over all its element's atoms, and its marks are the means around their 10% and 90% points. Its count includes its share of the bonds, so a formally empty shell has one too.", "Energies are from the Fermi level, and states are counted down to −12 eV, or −17 for Sc 3d. A shell may have gaps between its marks, so its centre is a mean and needn't be a level. Weight in a distant band can pull a mark far out, and the centre too.", "Densities of states are of both spins, and are converged to about 5%, except beside narrow peaks and in dips. Those at the Fermi level are averaged over about 0.1 eV, so beside a steep edge they take in its tail.", "The rest of the states lies in shells that aren't named, such as most elements' outer s, or in no orbital, as between the atoms. Most metals' empty p shells aren't projected on, so their neighbours' counts and shares take in part of that weight.", "The d shell of Sc is wide enough to take in part of the neighbours' states, so its weight in the filled states and at the Fermi level can be too high.", "These states are calculated without spin–orbit coupling, which would split Pt 5d."], "caution": "The crystal's structure or ground state is in some doubt; see the notes after the results.", "structure": {"cell": {"a": 8.805, "b": 8.896, "c": 9.038}, "sites": [["Sc", "8l", 0, 0.3272, 0.2825], ["Sc", "8m", 0.1802, 0, 0.2666], ["Sc", "8n", 0.1942, 0.2499, 0], ["Pt", "2a", 0, 0, 0], ["Pt", "2d", 0.5, 0, 0.5], ["Cu", "4e", 0.3598, 0, 0], ["Cu", "4h", 0, 0.1291, 0.5]], "relaxed_in": "r²SCAN", "starting_structure": "a calculated one from the Alexandria database"}, "values": {"filled_shells": {"Sc 3d": {"electrons_per_atom": 1.9, "centre_eV": -1.44, "lower_mark_eV": -4.0, "upper_mark_eV": -0.2}, "Pt 5d": {"electrons_per_atom": 8.9, "centre_eV": -3.8, "lower_mark_eV": -4.3, "upper_mark_eV": -3.0}, "Cu 3d": {"electrons_per_atom": 9.7, "centre_eV": -3.57, "lower_mark_eV": -4.1, "upper_mark_eV": -2.9}}, "states_at_the_fermi_level_per_eV_per_atom": 0.85, "mean_states_per_eV_per_atom_in_ranges_from_the_fermi_level": {"−1.5 to 0 eV": 0.75, "−0.3 to 0 eV": 0.94, "0 to 0.3 eV": 0.77, "0 to 1.5 eV": 1.25}, "shares_at_the_fermi_level_percent": {"Sc 3d": 69, "Cu 3d": 2, "Pt 5d": 2, "the rest": 27}, "states_at_the_fermi_level_per_eV_per_atom_of_its_element": {"Sc 3d": 0.88, "Pt 5d": 0.12, "Cu 3d": 0.085}}, "ground_state": {"method": "r²SCAN", "program": "our DFT code", "energy_above_hull_meV_per_atom": 46, "magnetic_order": "ferromagnetic", "kind_of_order_is_decided_in_this_method": false}, "notes_on_the_results": {"notes": ["Within 1.5 eV of the Fermi level the density of states, per eV and atom and averaged over about 0.1 eV, is highest (1.84) at +1.20 eV. Within 1.5 eV of the Fermi level it is lowest (0.30) at −1.40 eV.", "The remaining notes are on the crystal's structure and ground state.", "The magnetic order is undecided, since the lowest states are too close to rank with confidence. DFT often gives a metal weak moments that the real one lacks, so this one's may not be real."]}, "run_times": {"this_property": ["Our DFT code, r²SCAN single point with density of states (18 atoms, 6×6×6 k-mesh, 11×11×11 k-mesh for the density of states, spin-polarised): 4.3 min on 16 vCPUs (Intel Xeon)."]}}